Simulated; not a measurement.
{"formula": "UCCl", "space_group": "C2/m", "property": "magnetic ground state among collinear orders", "method": {"name": "r²SCAN+rVV10", "program": "dft", "known_error": "On compounds of Ce, Yb and the actinides in our tests, it told rightly whether a magnet has a net moment or is an antiferromagnet in 29 of 41, and gave moments to 30 of 43 that have no magnetic order. Its competing phases and elements may have used any of our builds. Put on one zero, their energies agreed within 0.13 meV per atom in nine of ten, but about one magnetic run in fifty ended in another state."}, "notes": ["The moments are spins alone, and a site's is that within a sphere whose radius is about 0.4 of its atom's shortest bond.", "The values with spin–orbit coupling rest on a further run, with no atom moved and the spins started along c. All the others leave it out. A small change in an actinide's spin doesn't show that the coupling matters little.", "A partly filled 5f shell has several states in r²SCAN, and a calculation can end in one that is up to 0.1 eV per atom above the lowest, with another gap and another ranking of the magnetic orders. In our tests, r²SCAN's volumes for metals with moments on uranium ran from 4% too small to 7% too large.", "The moments on uranium are the spins alone, without the orbital moment, which opposes the spin and is usually as large or larger. The real moments on uranium, and their order, may be quite different, and in many such metals they vanish.", "The fillings of the 5f orbitals in these states weren't compared, so some of the difference between them may not be a coupling of the spins.", "DFT can miss strong correlation in the 5f bands of uranium, so the real states at the Fermi level may be quite different.", "Without a U, r²SCAN+rVV10 can turn an insulating oxide or halide with moments into a metal.", "r²SCAN+rVV10 can give a metal moments that are too large, or that the real one lacks, and can choose the wrong order."], "caution": "Some of these results are doubtful; see the notes after them.", "structure": {"cell": {"a": 7.178, "b": 3.6, "c": 9.283, "beta": 94.03}, "sites": [["U", "4i", 0.1492, 0, 0.1526], ["C", "4i", 0.421, 0, 0.039], ["Cl", "4i", 0.165, 0, 0.6547]], "relaxed_in": "r²SCAN+rVV10", "starting_structure": "a calculated one from the Open Quantum Materials Database"}, "values": {"magnetic_order": "antiferromagnetic", "kind_of_order_is_decided_in_this_method": true, "net_moment_μB_per_formula_unit": 0.0, "site_moments_μB": {"U": [1.78, -1.78], "C": [0.04, -0.04]}, "with_spin_orbit": {"sizes_of_spin_moments_μB": {"U": 1.61}}, "without_it_on_the_same_k_points": {"sizes_of_spin_moments_μB": {"U": 1.78}}, "list_of_orders": [{"order": "spins opposed in all of the U–U pairs at 3.30 Å, all at 3.67 Å and none at 6.76 Å", "energy_meV_per_magnetic_atom": -62}, {"order": "spins opposed in all of the U–U pairs at 3.30 Å, all at 3.67 Å and all at 6.76 Å", "energy_meV_per_magnetic_atom": -62}, {"order": "the ground state's order (spins opposed in all of the U–U pairs at 3.30 Å, none at 3.67 Å and none at 6.76 Å)", "energy_meV_per_magnetic_atom": -45}, {"order": "spins opposed in all of the U–U pairs at 3.30 Å, none at 3.67 Å and all at 6.76 Å", "energy_meV_per_magnetic_atom": -44}, {"order": "parallel spins", "energy_meV_per_magnetic_atom": 0}]}, "ground_state": {"method": "r²SCAN+rVV10", "program": "dft", "energy_above_hull_meV_per_atom": 0}, "notes_on_the_results": {"notes": ["By their coarse meshes of k-points, the list's energies can be several meV off.", "Spins are opposed in all of the U–U pairs at 3.43 Å and in none at 3.60 Å. The spins form alternating (101) layers, 2.7 Å apart.", "This is the lowest state found from 13 collinear starts. The list's distances and energies, per U, are from rougher runs with fewer k-points, on the structure relaxed from parallel spins. With the two compared states relaxed and with the full k-points, this state lies 79 meV per U below parallel spins. The order that is lowest in the list ends 2.6 meV per U above this one. The list leaves out further states, from −44 up.", "Spin–orbit coupling takes the ground state's density of states at the Fermi level from 0.07 to 0.01 per eV per atom."]}}